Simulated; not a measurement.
{"formula": "YMn6Ge6", "space_group": "P6/mmm", "property": "Bader charges", "method": {"name": "r²SCAN, with Bader's analysis of the density", "program": "our DFT code", "known_error": "In our tests on over 100 crystals, our DFT code's and VASP's mean charges of an element differed by 0.01 e in the median, and by about 0.3 e at most, in perchlorates, where our DFT code's match a calculation with all the electrons."}, "notes": ["Sites are numbered by element in the order of the structure's list, and are given only where an element's atoms differ by 0.05 e or more.", "A Bader charge is not an oxidation state: in a salt it's usually smaller, and in an alloy it also counts how the atoms share the space.", "Our own script averages the atoms' charges, and gives any maximum of the density on a bond between two like atoms of a non-metal or metalloid to those atoms.", "Electrons between the atoms, as in an electride, count as an atom's unless the density has a maximum there.", "The remaining notes are on the crystal's structure and ground state.", "r²SCAN can give a metal moments that are too large, or that the real one lacks, and can choose the wrong order."], "structure": {"cell": {"a": 5.183, "c": 8.145}, "sites": [["Y", "1a", 0, 0, 0], ["Mn", "6i", 0.5, 0, 0.2517], ["Ge", "2c", "1/3", "2/3", 0], ["Ge", "2d", "1/3", "2/3", 0.5], ["Ge", "2e", 0, 0, 0.3448]], "relaxed_in": "r²SCAN", "starting_structure": "a calculated one from the Materials Project"}, "values": {"mean_charges_e": {"Y": 1.62, "Mn": 0.26, "Ge": -0.53}, "charges_of_unlike_sites_e": {"Ge1": -0.84, "Ge2": -0.3, "Ge3": -0.45}, "mean_basin_volumes_Å3": {"Y": 13.9, "Mn": 11.8, "Ge": 17.4}}, "ground_state": {"method": "r²SCAN", "program": "our DFT code", "energy_above_hull_meV_per_atom": 36, "magnetic_order": "antiferromagnetic"}, "run_times": {"this_property": ["Our DFT code, r²SCAN single point with Bader charges (26 atoms, 300 k-points, spin-polarised): 42 s on 16 vCPUs (AMD EPYC)."]}}